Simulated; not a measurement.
{"formula": "Na2MgRh2O6", "space_group": "C2/m", "property": "band gap", "method": {"name": "HSE06, without phonons or spin–orbit coupling", "program": "dft", "known_error": "In our one test on a magnet of a 4d or 5d metal HSE06's gap was about 2 eV wider than the measured one, and in 44 magnetic insulators of 3d metals it missed by 0.7 eV on average."}, "notes": ["Whether the gap is direct is judged in the zone of the magnetic cell, which is twice as large as the crystal's primitive cell and folds its bands.", "An atomic sphere holds only a third to three quarters of a 4d or 5d ion's spin.", "The remaining notes are on the crystal's structure and ground state.", "Without a U, r²SCAN can turn an insulating oxide or halide with moments into a metal.", "r²SCAN can give a metal moments that are too large, or that the real one lacks, and can choose the wrong order."], "caution": "Some of these results are doubtful; see the notes after them.", "values": {"band_gap_eV": 0.92, "gap_type": "direct", "least_direct_gap_eV": 0.92, "sizes_of_the_largest_moments_within_atomic_spheres_μB": {"Rh": 0.62, "O": 0.13}}, "structure": {"cell": {"a": 5.241, "b": 8.89, "c": 5.668, "beta": 106.89}, "sites": [["Na", "4g", 0, 0.1694, 0], ["Mg", "2c", 0, 0, 0.5], ["Rh", "4h", 0, 0.3403, 0.5], ["O", "4i", 0.2672, 0, 0.2936], ["O", "8j", 0.2276, 0.1749, 0.6903]], "relaxed_in": "r²SCAN", "starting_structure": "a calculated one from the Alexandria database"}, "ground_state": {"method": "r²SCAN", "program": "dft", "energy_above_hull_meV_per_atom": 16, "band_gap_eV": 0.0, "magnetic_order": "antiferromagnetic", "kind_of_order_is_decided_in_this_method": false}, "notes_on_the_results": {"notes": ["HSE06 can hold up moments and open a false gap in a compound of a 4d or 5d metal that is really a metal, as many ruthenates and molybdates are.", "The structure was relaxed as a metal's, since r²SCAN leaves it no gap.", "The remaining notes are on the crystal's structure and ground state.", "The magnetic order is undecided, since the lowest states are too close to rank with confidence.", "The ground state leaves out spin–orbit coupling, which is strong on Rh, and can change or remove the moments, and with them the order and any gap."]}, "run_times": {"this_property": ["HSE06 single point with band energies, 3 runs (22 atoms, 54 k-points, spin-polarised): from 1.8 min (bands at 10 k-points) to 2.4 min (bands at 5 k-points) on 16 vCPUs (Intel Xeon), summing to 6.1 min.", "PBEsol+U single point, 5 runs (22 atoms, 12 k-points, spin-polarised): 5 to 36 s each on 4 vCPUs, summing to 66 s.", "PBEsol+U search for the lowest filling of the orbitals (22 atoms, 12 k-points, spin-polarised, light settings): 33 s on 4 vCPUs (AMD EPYC).", "Together these used 1.7 vCPU-hours."]}}